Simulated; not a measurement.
{"step": "CH2NCHC(CH2)O* + O* → CH2C(O)CHNCH* + OH*", "face": "Cu(111)", "about": "Part of a network of reactions for the thermal atomic layer deposition of Cu on itself. The slab was cut from the crystal at rev-vdW-DF2's lattice (a = 3.608 Å), and is 6.2 Å thick, with its lowest 50% of atoms held. In rev-vdW-DF2's tests of this slab with Cl, CO and an adatom, a finer k-mesh than the energies' moved an energy of adsorption by up to 0.02 eV (1.4%), a wider cell (where the site was the same) by 0.03 eV (2.2%), and more held layers by 0.04 eV (3.0%), where the percentages are of those energies' mean size.", "method": "Plane-wave PAW DFT in our DFT code. rev-vdW-DF2 made the structures and vibrations, from starts that learned potentials proposed, and r²SCAN+rVV10, optB88-vdW and RPBE are single points on those structures. optB88-vdW is close kin to rev-vdW-DF2, so their agreement shows little, and RPBE has no dispersion, so it binds large fragments too weakly. A star marks what is adsorbed. Each fragment is alone in its cell on a clean face, where a film that grows is crowded and rough. Energies are electronic, with no zero-point energy unless they say so. The slab is Cu64, with its lowest 32 atoms held, in a cell of 0.90 nm² by 22.5 Å, with a dipole correction. Its k-mesh is 2×2 shifted for structures and 4×4 shifted for energies, which are extrapolated from a Gaussian smearing of 0.2 eV. Each energy had a search for lower electronic states. rev-vdW-DF2's also tested for a magnet, and the other methods have spin only where it found one. Wavenumbers are with the slab held still, so by the reduced mass the stretch of a bond to one of its atoms is too low, by up to about half where that atom is much the lighter. Reactants and products are each at their lowest found, and apart, from runs that aren't among those timed here. Atoms count as bonded within 1.22 times the sum of their covalent radii plus 0.1 Å, and hollows of different stacking aren't told apart.", "search": "The learned potential PET-MAD began 18 scans and 40 guesses with the bonds half made, and refined the lowest, which it also tried at 24 other places. Another learned potential climbed from 32 copies of the lowest tops. DFT tried 3 of the lowest paths, and a lower one may exist. Moves between sites and conformers are taken to be faster than the step. One calculator jumped between all these structures, which is the likely cause of any warning on its trajectory's energy.", "known_errors": ["Against 15 barriers of small molecules on Ru, Rh, Ir and NiAl, derived from measurements (three are those of functionals that match molecular beams, one of them RPBE), the mean absolute error was 0.41 eV (46% of the mean size) in rev-vdW-DF2, 0.50 (55%) in r²SCAN+rVV10, 0.35 (39%) in optB88-vdW and 0.16 (18%) in RPBE. On average rev-vdW-DF2 put the 7 from the gas 0.56 eV (77%) too low, the 5 splittings on the surface 0.29 eV (31%) too low and the 3 recombinations 0.28 eV (22%) too high. In rev-vdW-DF2, 29 differences between them of over 0.2 eV (0.87 on average) were 58% off, and 86% had the right sign. So rev-vdW-DF2 missed our pass mark (0.2 eV and 25%, with differences under 50% off and 85% right in sign). RPBE met it. Trends between faces are barely tested. No measured case had a halogen, a precursor or a large ligand, or was on Mo or a silicide.", "A random 162 steps were searched again on PET-MAD alone, about three times as hard and from another seed. In rev-vdW-DF2 its top was over 0.1 eV lower (about 14% of a typical barrier) in 24, and that much higher in 11. Only 10 of the lower ones were converged saddles that lead to the products, and those were at most 0.5 eV lower.", "As a test of the program alone, VASP made r²SCAN+rVV10 single points on the same structures for 1099 steps of smaller fragments without spin. Its barriers differed from our DFT code's by a mean 0.004 eV (0.6% of their mean size), and by at most 0.03."], "outcome": "The top is a saddle that was converged on DFT's forces, with a negative curvature along its mode. DFT relaxations from its two sides gave the structures before and after it. Those could stop at 0.05 eV/Å, so either may be a shelf and no true minimum.", "top_above_the_reactants_eV": {"rev-vdW-DF2": 1.05, "r²SCAN+rVV10": 1.09, "optB88-vdW": 1.13, "RPBE": 1.12, "range": "0.08 eV, 7% of their mean size (0.08 eV without RPBE)"}, "reaction_energy_eV": {"rev-vdW-DF2": 0.19, "r²SCAN+rVV10": 0.22, "optB88-vdW": 0.2, "RPBE": 0.16, "range": "0.06 eV, 31% of their mean size (0.03 eV without RPBE)", "signs": "agree"}, "rates": {"about": "By transition-state theory, at kT/h over the highest in free energy of the top and the two sides, with no tunnelling, diffusion or count of equivalent paths. Where two fragments meet, a constant is per site, and is to be multiplied by both coverages. The adsorbate's atoms vibrate harmonically on a rigid slab, with imaginary modes and those under 50 cm⁻¹ raised to that, which understates the entropy of what is loosely bound.", "°C": [200, 300, 400], "forward": {"rev-vdW-DF2_zero_point_change_to_the_top_eV": -0.17, "rev-vdW-DF2_prefactor_over_the_top_at_300_°C_per_s": "7.7e+12", "log10_rate_constant_per_s": {"rev-vdW-DF2": [3.4, 5.1, 6.3], "r²SCAN+rVV10": [3.0, 4.7, 6.0], "optB88-vdW": [2.6, 4.4, 5.7], "RPBE": [2.7, 4.5, 5.8], "range": [0.8, 0.7, 0.6], "range_without_RPBE": [0.8, 0.7, 0.6]}}, "backward": {"rev-vdW-DF2_zero_point_change_to_the_top_eV": -0.12, "rev-vdW-DF2_prefactor_over_the_top_at_300_°C_per_s": "1.4e+12", "log10_rate_constant_per_s": {"rev-vdW-DF2": [4.3, 5.6, 6.6], "r²SCAN+rVV10": [4.2, 5.5, 6.5], "optB88-vdW": [3.6, 5.1, 6.1], "RPBE": [3.3, 4.8, 5.9], "range": [1.0, 0.8, 0.7], "range_without_RPBE": [0.7, 0.5, 0.5]}}}, "in_rev-vdW-DF2": {"apart": {"CH2NCHC(CH2)O*": "C to 1 Cu (×3); N to 1 Cu; O to 1 Cu", "O*": "O to 3 Cu", "CH2C(O)CHNCH*": "C to 1 Cu (×4); O to 1 Cu", "OH*": "O to 3 Cu"}, "along_the_path": {"before": {"eV_against_the_top_on_the_structures_mesh": -1.11, "parting_C1–H2_Å": 1.09, "forming_H2–O12_Å": 2.68, "bonded": "C to 1 Cu (×3); N to 1 Cu; O to 1 Cu; O to 3 Cu"}, "top": {"eV_against_the_top_on_the_structures_mesh": 0.0, "parting_C1–H2_Å": 1.45, "forming_H2–O12_Å": 1.22, "bonded": "C to 1 Cu (×4); N to 1 Cu; O to 1 Cu; O to 2 Cu"}, "after": {"eV_against_the_top_on_the_structures_mesh": -0.51, "parting_C1–H2_Å": 3.05, "forming_H2–O12_Å": 0.98, "bonded": "C to 2 Cu; N to 2 Cu; C to 1 Cu (×3); O to 1 Cu; O to 2 Cu"}}, "at_the_top": {"bonds_to_the_slab_Å": {"C1–Cu(s)": [2.16], "N4–Cu(s)": [1.98], "C5–Cu(s)": [2.26], "C7–Cu(s)": [2.34], "C8–Cu(s)": [2.16], "O11–Cu(s)": [1.96], "O12–Cu(s)": [1.91, 1.94]}, "own_bonds_Å": {"C1–N4": 1.35, "N4–C5": 1.38, "C5–C7": 1.46, "C7–C8": 1.45, "C7–O11": 1.3, "H2–O12": 1.22}, "bader_charge_e": -1.75, "bader_charges_e": {"C1": 0.16, "N4": -1.15, "C5": 0.28, "C7": 0.7, "C8": -0.2, "O11": -1.1, "O12": -1.03}, "work_function_eV": {"clean": 5.02, "with_it": 4.8}, "d_band_centre_of_the_bonded_atoms_when_clean_eV": -2.44, "largest_move_of_a_slab_atom_Å": 0.17, "wavenumbers_cm-1": "1428i 76 99 113 202 248 264 290 311 348 367 392 409 468 576 591 625 672 724 806 866 917 978 1075 1148 1177 1221 1274 1325 1353 1363 1405 2898 2984 3010 3062", "structure_Å": "C1 0.00 0.00 1.89; H2 0.93 -1.11 1.80; H3 -0.85 0.04 2.60; N4 0.66 1.15 1.68; C5 0.29 2.42 2.08; H6 -0.64 2.55 2.65; C7 1.29 3.48 2.08; C8 0.90 4.87 2.13; H9 -0.12 5.08 2.47; H10 1.66 5.53 2.57; O11 2.54 3.15 1.93; O12 1.78 -1.89 1.39; Cu(s) 0.11 -1.11 0.04; Cu(s) 1.65 1.12 -0.04; Cu(s) 0.18 3.34 0.03; Cu(s) 1.45 5.55 0.16; Cu(s) 2.93 3.31 0.02; Cu(s) 1.49 -3.34 0.13; Cu(s) 2.89 -1.06 0.09"}}, "run_times": ["a search for a fragment's poses with the learned potential PET-MAD (75 atoms): 657 s on 16 vCPUs (AMD EPYC).", "a search for a step's saddles with the learned potential PET-MAD (76 atoms): 894 s on 16 vCPUs (Intel Xeon).", "rev-vdW-DF2 search for a saddle and its ends in our DFT code, with the learned potential PET-MAD choosing the steps (76 atoms): 642 s on 16 vCPUs (AMD EPYC).", "rev-vdW-DF2 relaxation of a slab in our DFT code (64 atoms): 33 s on 16 vCPUs (AMD EPYC).", "rev-vdW-DF2 single point on a slab in our DFT code, with a search for lower electronic states, 3 runs (64 to 76 atoms): 61 to 831 s each on 16 vCPUs (AMD EPYC, Intel Xeon).", "r²SCAN+rVV10 single point on a slab in our DFT code, with a search for lower electronic states, 2 runs (64 to 76 atoms): 156 to 556 s each on 16 vCPUs (AMD EPYC, Intel Xeon).", "optB88-vdW single point on a slab in our DFT code, with a search for lower electronic states, 2 runs (64 to 76 atoms): 51 to 140 s each on 16 vCPUs (AMD EPYC, Intel Xeon).", "RPBE single point on a slab in our DFT code, with a search for lower electronic states, 2 runs (64 to 76 atoms): 42 to 59 s each on 16 vCPUs (AMD EPYC).", "searches for saddles and their ends with a learned potential, and not DFT (76 atoms): 16 s on one shared H100.", "rev-vdW-DF2 force constants of an adsorbate by finite differences in our DFT code, 2 runs (76 atoms): 469 to 478 s each on 16 vCPUs (AMD EPYC)."]}